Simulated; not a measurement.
{"formula": "Na2ZnPt2O6", "space_group": "C2/m", "property": "relaxed structure and formation energy", "method": {"name": "r²SCAN", "program": "our DFT code", "known_error": "On oxides and halides in our tests, it missed measured formation enthalpies by 0.07 eV per atom and volumes by 1% on average. Its competing phases and elements may have used any of our builds. Put on one zero, their energies agreed within 0.13 meV per atom in nine of ten, but about one magnetic run in fifty ended in another state."}, "notes": ["A learned potential took the relaxation's first steps, and DFT finished it. No distortion of lower symmetry was looked for, except any that an order of spins or orbitals brings, so the crystal may be unstable against one.", "The values with spin–orbit coupling rest on a further run, with no atom moved. All the others leave it out. In our tests on six compounds, our DFT code and VASP differed by 0.01 eV per atom on average in the coupling's effect on the formation energy.", "The hull is built from a list of measured and predicted phases of these elements, in the same method. Most of those were relaxed by a learned potential and then loosely by DFT, which in a few left the potential's cell as it was.", "In our tests the cohesive energies of 22 transition metals missed by 0.4 eV per atom on average, and a compound carries its elements' errors in proportion.", "A label such as O1 counts that element's sites, in the structure's order.", "The formation energy is relative to bcc Na, hcp Zn, fcc Pt and O₂ molecules.", "Our list of phases has no other structure of this formula, so none was compared.", "The gap of an oxide of Zn, Cd, In or tetravalent Sn in r²SCAN is often half the real one."], "structure": {"cell": {"a": 5.308, "b": 9.346, "c": 5.592, "beta": 108}, "sites": [["Na", "4g", 0, 0.1626, 0], ["Zn", "2c", 0, 0, 0.5], ["Pt", "4h", 0, 0.3346, 0.5], ["O", "4i", 0.2743, 0, 0.308], ["O", "8j", 0.2336, 0.1754, 0.6949]], "relaxed_in": "r²SCAN", "before_relaxation": {"source": "a calculated one from the Alexandria database", "space_group": "C2/m", "cell": {"a": 5.392, "b": 9.507, "c": 5.692, "beta": 108.04}, "sites": [["Na", "4g", 0, 0.1636, 0], ["Zn", "2c", 0, 0, 0.5], ["Pt", "4h", 0, 0.3347, 0.5], ["O", "4i", 0.2753, 0, 0.3108], ["O", "8j", 0.2334, 0.1763, 0.6936]]}}, "values": {"formation_energy_eV_per_atom": -1.231, "energy_above_hull_meV_per_atom": 0, "cohesive_energy_eV_per_atom": 4.14, "band_gap_eV": 2.38, "gap_is_direct": false, "least_direct_gap_eV": 2.47, "density_g_per_cm3": 7.52, "volume_Å3_per_atom": 11.99, "magnetic_order": "none", "formation_energy_with_spin_orbit_eV_per_atom": -1.246, "band_gap_with_spin_orbit_eV": 2.29, "least_direct_gap_with_spin_orbit_eV": 2.45, "dimensions_of_bonding": 3, "is_polar": false, "nearest_neighbours_Å": {"Pt–O": 2.03, "Zn–O": 2.06, "Na–O": 2.39}, "neighbours": {"Na": "6 O (2 at 2.39, 2 at 2.40 and 2 at 2.42 Å) [NaO₆ octahedron, angles 77 to 102°]", "Zn": "6 O (2 at 2.06 and 4 at 2.14 Å) [ZnO₆ octahedron, angles 80 to 100°]", "Pt": "6 O (2 at 2.03 and 4 at 2.04 Å) [PtO₆ octahedron, angles 81 to 98°]", "O1": "2 Pt at 2.04 Å, 1 Zn at 2.06 Å and 2 Na at 2.42 Å", "O2": "2 Pt at 2.03 and 2.04 Å, 1 Zn at 2.14 Å and 2 Na at 2.39 and 2.40 Å"}, "shortest_distances_of_other_pairs_Å": {"Na–Na": 3.04, "Zn–Pt": 3.07, "Pt–Pt": 3.09, "Na–Zn": 3.18, "Na–Pt": 3.21}, "lowest_mixture_of_other_formulas": [{"formula": "Na2PtO3", "space_group": "Fddd", "share_of_atoms": 0.545, "formation_energy_eV_per_atom": -1.335, "structure_is_from": "the Materials Project"}, {"formula": "Zn2PtO4", "space_group": "P4_322", "share_of_atoms": 0.318, "formation_energy_eV_per_atom": -1.233, "structure_is_by_analogy": true}, {"formula": "PtO2", "space_group": "Pnnm", "share_of_atoms": 0.136, "formation_energy_eV_per_atom": -0.625, "structure_is_from": "the Materials Project"}], "energy_above_that_mixture_meV_per_atom": -25}, "notes_on_the_results": {"notes": ["Through its 6 O, Na shares edges with 3 Na, 2 Zn and 4 Pt, and corners with 2 Zn and 4 Pt. Through its 6 O, Zn shares edges with 4 Na and 6 Pt, and corners with 4 Na. Through its 6 O, Pt shares edges with 4 Na, 3 Zn and 3 Pt, and corners with 4 Na.", "The relaxed crystal is itself among the listed phases, one from Alexandria.", "No moments survive from a start with parallel spins.", "The band gap is indirect, from the zone-boundary point k = (0, 1, 0) to a point near k = (0.71, 0, −0.33). The least direct gap lies at a point near k = (0.74, 0, −0.34). Here k is in the reciprocal axes of the conventional cell."]}, "run_times": {"relaxation_and_ground_state": ["The learned potential PET-MAD, first guess at the structure, which DFT may not use (11 atoms): 14 s on 4 vCPUs (AMD EPYC).", "Our DFT code, r²SCAN single point, 3 runs (11 atoms): from 9 s (45 k-points) to 26 s (288 k-points) on 4 vCPUs (Intel Xeon), summing to 54 s.", "Our DFT code, r²SCAN relaxation (11 atoms, 80 k-points, 5 steps): 16 s on 4 vCPUs (Intel Xeon).", "Our DFT code, r²SCAN single point with band energies (11 atoms, 80 k-points, bands at 151 k-points): 5 s on 16 vCPUs (AMD EPYC).", "Our DFT code, r²SCAN single point with band energies (11 atoms, 80 k-points, bands at 16 k-points): 10 s on 4 vCPUs (Intel Xeon).", "Our DFT code, r²SCAN+SOC single point with band energies (11 atoms, 45 k-points, bands at 14 k-points): 11 s on 16 vCPUs (Intel Xeon).", "Together these used 11 vCPU-minutes."]}}